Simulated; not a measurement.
{"fragment": "CH3CHCH2", "formula": "C3H6", "face": "tetragonal WSi₂(112)", "about": "Part of a network of reactions for the thermal atomic layer deposition of WSi2 on itself. The slab was cut from the crystal at rev-vdW-DF2's lattice (a = 3.226, c = 7.858 Å), and is 8.4 Å thick, with its lowest 57% of atoms held and Si outermost. In rev-vdW-DF2 it had the lowest surface energy of 19 endings of 9 low-index faces that aren't polar, each in its smallest cell, at chemical potentials midway between those of the film's equilibria with its two neighbouring solids. In rev-vdW-DF2's tests of this slab with Cl, CO and an adatom, a finer k-mesh than the energies' moved an energy of adsorption by up to 0.005 eV (0.3%), a wider cell (where the site was the same) by 0.04 eV (2.4%), and more held layers by 0.09 eV (5.5%), where the percentages are of those energies' mean size. Its outer atoms shift off their symmetric places, in patterns that lie within 0.02 eV a cell of one another. The film is taken to be this form of the crystal, though it may grow in another, or be amorphous.", "method": "Plane-wave PAW DFT. rev-vdW-DF2 made the structures and vibrations, from starts that learned potentials proposed, and r²SCAN+rVV10, optB88-vdW and RPBE are single points on those structures. optB88-vdW is close kin to rev-vdW-DF2, so their agreement shows little, and RPBE has no dispersion, so it binds large fragments too weakly. A star marks what is adsorbed. Each fragment is alone in its cell on a clean face, where a film that grows is crowded and rough. Energies are electronic, with no zero-point energy unless they say so. The slab is W24Si60, with its lowest 48 atoms held, in a cell of 1.24 nm² by 25 Å, with a dipole correction. Its k-mesh is 2×2 shifted for structures and 3×3 for energies, which are extrapolated from a Gaussian smearing of 0.2 eV. Each energy had a search for lower electronic states. rev-vdW-DF2's also tested for a magnet, and the other methods have spin only where it found one. Free molecules and solids were relaxed in rev-vdW-DF2 too, in cells and meshes of their own, and each method has one cutoff for them and the slab. Atoms count as bonded within 1.22 times the sum of their covalent radii plus 0.1 Å, and hollows of different stacking aren't told apart. Wavenumbers are with the slab held still, so by the reduced mass the stretch of a bond to one of its atoms is too low, by up to about half where that atom is much the lighter.", "search": "The learned potential PET-MAD relaxed 112 starts, which were made by docking it at random sites. It then tried 64 changes to the lowest. Another learned potential relaxed 144 more starts. DFT relaxed 4 of the proposed structures.", "known_errors": ["Against 9 binding energies of H, O and small molecules on Ru, Rh and Ir, derived from measurements, the mean absolute error was 0.33 eV (29% of the mean size) in rev-vdW-DF2, 0.49 (43%) in r²SCAN+rVV10, 0.33 (29%) in optB88-vdW and 0.29 (25%) in RPBE. In rev-vdW-DF2, all of them were too strong. RPBE's error is mostly that of NH₃ and two alkanes, which it binds too weakly or not at all. In rev-vdW-DF2, 7 differences between them of over 0.2 eV (0.61 on average) were 25% off, and 100% had the right sign. So rev-vdW-DF2 missed our pass mark (0.2 eV and 25%, with differences under 50% off and 85% right in sign). Trends between faces are barely tested. No measured case had a halogen, a precursor or a large ligand, or was on Mo or a compound.", "A random 75 early fragments were searched again, about three times as hard and from another seed. In rev-vdW-DF2 that found a state over 0.1 eV lower (3% of a mean formation energy) in 6 of them, by at most 0.8 eV. The larger ones among them had had about 50 to 65 starts on PET-MAD, where later ones have 112."], "adsorption_energy_eV": {"reaction": "CH3CHCH2(g) → CH3CHCH2*", "rev-vdW-DF2": -1.34, "r²SCAN+rVV10": -1.54, "optB88-vdW": -1.33, "RPBE": -0.58, "range": "0.96 eV, 80% of their mean size (0.21 eV without RPBE)", "signs": "agree"}, "formation_energy_eV": {"reaction": "3 CH4(g) → CH3CHCH2* + 3 H2(g)", "rev-vdW-DF2": 1.49, "r²SCAN+rVV10": 1.63, "optB88-vdW": 1.47, "RPBE": 2.46, "range": "0.99 eV, 56% of their mean size (0.16 eV without RPBE)", "signs": "agree"}, "desorption": {"about": "Whole, by detailed balance with an ideal gas, assuming that every collision sticks with no barrier, on 15 sites a nm². It may react sooner. The adsorbate's atoms vibrate harmonically on a rigid slab, with imaginary modes and those under 50 cm⁻¹ raised to that, which understates the entropy of what is loosely bound.", "°C": [200, 300, 400], "rev-vdW-DF2_zero_point_change_on_adsorbing_eV": 0.05, "free_energy_of_adsorption_at_10_Pa_eV": {"rev-vdW-DF2": [0.03, 0.3, 0.58], "r²SCAN+rVV10": [-0.18, 0.1, 0.37], "optB88-vdW": [0.04, 0.32, 0.59]}, "log10_rate_constant_per_s": {"rev-vdW-DF2": [4.4, 6.7, 8.3], "r²SCAN+rVV10": [2.2, 4.9, 6.8], "optB88-vdW": [4.5, 6.8, 8.4], "range": [2.3, 1.9, 1.6]}, "unbound_at_this_structure_or_too_weakly_bound_for_a_rate_in": ["RPBE"]}, "in_rev-vdW-DF2": {"bonded": "C to 1 Si (×2)", "bonds_to_the_slab_Å": {"C1–Si(s)": [1.97], "C4–Si(s)": [1.92]}, "own_bonds_Å": {"C1–H2": 1.11, "C1–H3": 1.1, "C1–C4": 1.54, "C4–H5": 1.1, "C4–C6": 1.53, "C6–H7": 1.1, "C6–H8": 1.1, "C6–H9": 1.1}, "bader_charge_e": -1.15, "bader_charges_e": {"C1": -0.61, "H2": 0.02, "H3": 0.01, "C4": -0.59, "H5": 0.01, "C6": 0.03, "H7": -0.01, "H8": -0.01, "H9": -0.01}, "work_function_eV": {"clean": 4.63, "with_it": 4.33}, "largest_move_of_a_slab_atom_Å": 0.53, "wavenumbers_cm-1": "77 131 156 242 267 346 463 572 662 867 939 993 1030 1047 1123 1184 1267 1355 1368 1434 1440 2906 2915 2932 2974 2977 2990", "poses_and_their_eV_above_it_on_the_structures_mesh": [["C to 1 Si (×2)", 0.0], ["C to 1 Si (×2)", 0.03]], "structure_Å": "C1 0.00 0.00 1.39; H2 -0.85 -0.12 2.08; H3 0.29 1.06 1.39; C4 1.19 -0.89 1.78; H5 0.82 -1.85 2.16; C6 2.12 -0.23 2.80; H7 2.56 0.70 2.38; H8 1.58 0.04 3.71; H9 2.95 -0.89 3.08; Si(s) -0.79 -0.47 -0.36; Si(s) 1.98 -1.28 0.07"}, "run_times": ["a search for a fragment's poses with the learned potential PET-MAD (93 atoms): 576 s on 16 vCPUs (AMD EPYC).", "relaxations with a learned potential, and not DFT (93 atoms): 15 s on one shared H100.", "rev-vdW-DF2 relaxation of a slab, 5 runs (84 to 93 atoms): 26 to 108 s each on 16 vCPUs (AMD EPYC, Intel Xeon).", "rev-vdW-DF2 single point on a slab, with a search for lower electronic states, 3 runs (84 to 93 atoms): 16 to 181 s each on 16 vCPUs (AMD EPYC).", "r²SCAN+rVV10 single point on a slab, with a search for lower electronic states, 2 runs (84 to 93 atoms): 82 to 113 s each on 16 vCPUs (AMD EPYC).", "optB88-vdW single point on a slab, with a search for lower electronic states, 2 runs (84 to 93 atoms): 29 to 71 s each on 16 vCPUs (AMD EPYC).", "RPBE single point on a slab, with a search for lower electronic states, 2 runs (84 to 93 atoms): 19 to 62 s each on 16 vCPUs (AMD EPYC).", "rev-vdW-DF2 force constants of an adsorbate by finite differences in the DFT code, 2 runs (93 atoms): 292 to 1,406 s each on 16 vCPUs (AMD EPYC, Intel Xeon)."]}